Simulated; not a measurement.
{"formula": "B6As", "space_group": "R-3m", "property": "point defect", "of": {"defect": "B vacancy", "site": ["B", "18h", 0.1033, 0.8967, 0.3816]}, "method": {"name": "HSE06 supercell at one k-point, with the atoms held where r²SCAN left them after a search in PBEsol, and corrected for its size", "program": "VASP 6.6.1, with our DFT code for the band gap and the permittivities, our DFT code for the step to the valence-band top, and pydefect 0.10.1 for the correction", "known_error": "This sort of defect wasn't checked systematically, but donors' levels deeper than 0.1 eV were 0.3 eV from measured ones on average, and anion vacancies' 0.5 eV. Any check of this hybrid's levels against measurement, here or in the notes, used r²SCAN's step from the supercell's highest filled level to the valence-band top. None was repeated with the hybrid's own step, which is used here. That step is calculated in our DFT code, and is taken to be the same in VASP."}, "notes": ["The remaining notes are on the crystal's structure and ground state.", "The gap in r²SCAN is typically 20 to 30% too narrow, by our tests."], "caution": "Some of these results are doubtful; see the notes after them.", "values": {"host_band_gap_eV": 3.4, "stable_charges": [2, 1, 0, -1, -2], "further_charges_may_be_stable": true, "transition_levels": [{"charges": "+2/+1", "above_valence_band_eV": 0.0, "below_conduction_band_eV": 3.4}, {"charges": "+1/0", "above_valence_band_eV": 1.33, "below_conduction_band_eV": 2.07}, {"charges": "0/-1", "above_valence_band_eV": 1.96, "below_conduction_band_eV": 1.44}, {"charges": "-1/-2", "above_valence_band_eV": 2.89, "below_conduction_band_eV": 0.51}]}, "structure": {"cell": {"a": 6.132, "c": 11.896}, "sites": [["B", "18h", 0.1033, 0.8967, 0.3816], ["B", "18h", 0.1503, 0.8497, 0.5279], ["As", "6c", 0, 0, 0.1004]], "relaxed_in": "r²SCAN", "starting_structure": "a calculated one from the Materials Project"}, "ground_state": {"method": "r²SCAN", "program": "our DFT code", "energy_above_hull_meV_per_atom": 0, "magnetic_order": "none"}, "notes_on_the_results": {"notes": ["Charges from +3 to −3 were calculated, in a supercell of 112 atoms whose images lie 10.6 Å apart. There, at one mean-value k-point, away from Γ, VASP relaxed 18 defect structures with PBEsol, and then, with r²SCAN, the best at each charge that the defect held. A relaxation stops, often at its first step in the second functional, once it is predicted to gain under 4 meV more in the first or 8 meV in the second, and that gain is counted. One that runs out of steps may have up to 50 meV left. The size correction (after Kumagai and Oba) uses a static permittivity of 7.5 to 8.2 by axis. Of two sites it is on the one that is lowest at a charge of +1, by 0.55 eV in PBEsol. Its other charges were started only there, and on another site its levels may differ.", "VASP then ran HSE06 on six of the defect's structures and on the perfect cell, with the atoms held. Those are the states that were stable in r²SCAN or might become so, and the hybrid hasn't tested any other charge. The valence-band top is the perfect cell's highest level, moved by HSE06's own step from its k-point to the true top, and the gap of 3.4 eV is HSE06's by our DFT code. The step from the perfect cell's highest filled level to the valence-band top is 0.37 eV, by two HSE06 runs in our DFT code on r²SCAN's structures: the perfect supercell at its one k-point, and the crystal's own cell on a k-mesh. Having only one k-point shifts that level, usually downwards through the exact exchange, and counting the step from it cancels that error.", "As the Fermi level rises through the gap, the defect's charge seems to go from +2 to +1, then 0, then −1, then −2. (+2/+1) lies 0.00 eV above the valence-band top and 3.40 eV below the conduction-band bottom. (+1/0) lies 1.33 eV above the valence-band top and 2.07 eV below the conduction-band bottom. (0/−1) lies 1.96 eV above the valence-band top and 1.44 eV below the conduction-band bottom. (−1/−2) lies 2.89 eV above the valence-band top and 0.51 eV below the conduction-band bottom.", "Counting from the valence-band top, the study from r²SCAN's energies, in the same gap, has (+2/+1) at 0.22 eV; (+1/0) at 1.33 eV; (0/−1) at 2.05 eV; (−1/−2) at 2.89 eV.", "At a charge of +1, its 6 nearest B (at first 1.77 to 1.90 Å away) move by up to 0.4 Å outwards and 0.2 Å inwards. At a charge of 0, with one unpaired electron and 67% of the atoms' spin on four B, its 6 nearest B (at first 1.77 to 1.90 Å away) move by up to 0.3 Å outwards and 0.1 Å inwards. At a charge of +2, with one unpaired electron and 62% of the atoms' spin on four B, its 6 nearest B (at first 1.77 to 1.90 Å away) move by up to 0.3 Å outwards and 0.1 Å inwards. At a charge of −1, its 6 nearest B (at first 1.77 to 1.90 Å away) move by up to 0.2 Å outwards and 0.3 Å inwards. At a charge of −2, with one unpaired electron and 64% of the atoms' spin on one B, its 6 nearest B (at first 1.77 to 1.90 Å away) move by up to 0.2 Å outwards and 0.1 Å inwards.", "That near the valence-band top, and at so high a charge, (+2/+1) may not lie in the gap at all, given the error of the correction for the cell's size.", "The study in r²SCAN has these doubts, which the hybrid hasn't tested. A separate search, for the crystal's doping limits, found this defect lower, with a formation energy at the valence-band top of 6.48 eV at a charge of −1, 9.22 eV at −2 and 12.76 eV at −3, though perhaps on another site. So a stable charge or a level may be missing or wrong here.", "HSE06 often makes so wide a gap too narrow, by a few tenths of an eV or, in the widest, by over 2 eV, so levels may lie further from one edge or both than is given, and one just inside the true gap may be missed."]}, "run_times": {"this_property": ["Our DFT code, r²SCAN single point (14 atoms, 80 k-points): 4 s on 4 vCPUs (AMD EPYC 9R14).", "Our DFT code, HSE06 single point with band energies (14 atoms, 80 k-points, bands at 5 k-points): 41 s on 16 vCPUs (AMD EPYC).", "Our DFT code, r²SCAN single point with band energies (14 atoms, 175 k-points, bands at 4 k-points): 8 s on 4 vCPUs (AMD EPYC).", "Our DFT code, r²SCAN DFPT Γ-point phonons, permittivity and Born charges with their ground state (14 atoms, 5×5×5 k-mesh, further k-points of its own for the field's response): 18 s on 16 vCPUs (AMD EPYC).", "pydefect, finite-size charge corrections, 26 runs: 2 to 3 s each on 4 vCPUs, summing to 59 s.", "Our DFT code, HSE06 single point of the perfect supercell for the step to the valence-band top (112 atoms, 1 k-point): 41 s on 16 vCPUs (Intel Xeon).", "Our DFT code, HSE06 single point with band edges for the step to the valence-band top (14 atoms, 125 k-points): 31 s on 16 vCPUs (Intel Xeon).", "Its runs, timed or not, include those on the perfect crystal, and the semilocal search for the defect's structures."]}}